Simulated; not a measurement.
{"formula": "Sc4MgCuGa2", "space_group": "R-3m", "property": "Bader charges", "method": {"name": "r²SCAN, with Bader's analysis of the density", "program": "our DFT code", "known_error": "In our tests on over 100 crystals, our DFT code's and VASP's mean charges of an element differed by 0.01 e in the median, and by about 0.3 e at most, in perchlorates, where our DFT code's match a calculation with all the electrons."}, "notes": ["Sites are numbered by element in the order of the structure's list, and are given only where an element's atoms differ by 0.05 e or more.", "A Bader charge is not an oxidation state: in a salt it's usually smaller, and in an alloy it also counts how the atoms share the space.", "Our own script averages the atoms' charges, and gives any maximum of the density on a bond between two like atoms of a non-metal or metalloid to those atoms.", "Electrons between the atoms, as in an electride, count as an atom's unless the density has a maximum there."], "values": {"mean_charges_e": {"Sc": 1.36, "Mg": 1.2, "Cu": -1.61, "Ga": -2.52}, "charges_of_unlike_sites_e": {"Sc1": 1.41, "Sc2": 1.31}, "mean_basin_volumes_Å3": {"Sc": 12.8, "Mg": 8.7, "Cu": 23.9, "Ga": 34.0}}, "structure": {"cell": {"a": 4.756, "c": 23.272}, "sites": [["Sc", "6c", 0, 0, 0.1322], ["Sc", "6c", 0, 0, 0.3839], ["Mg", "3a", 0, 0, 0], ["Cu", "3b", 0, 0, 0.5], ["Ga", "6c", 0, 0, 0.2571]], "relaxed_in": "r²SCAN", "starting_structure": "a calculated one from the Alexandria database"}, "ground_state": {"method": "r²SCAN", "program": "our DFT code", "energy_above_hull_meV_per_atom": 23, "magnetic_order": "none"}, "run_times": {"this_property": ["Our DFT code, r²SCAN single point with Bader charges (8 atoms, 784 k-points): 25 s on 4 vCPUs (AMD EPYC)."]}}